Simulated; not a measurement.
{"formula": "C2H5ClN6PbS", "space_group": "P2_1/c", "property": "orbital make-up of the electronic states", "method": {"name": "r²SCAN+rVV10, with Löwdin's projections of the states", "program": "our DFT code", "known_error": "In our tests on 61 crystals, our DFT code and VASP agreed within 0.05 eV on a centre and 1 point on a share nine times in ten, but another choice of orbitals often changes a share by 10 to 60% of itself, and typically moves a centre by 0.1 eV, or by 0.3 for an early metal's d and 0.7 for a metal's p."}, "notes": ["Our DFT code projects the states on free atoms' orbitals, made orthogonal by Löwdin's method, and our own script averages over energy, so counts and shares are approximate.", "A shell's centre is the mean energy of the middle 80% of its filled states, over all its element's atoms, and its marks are the means around their 10% and 90% points. Its count includes its share of the bonds, so a formally empty shell has one too.", "Energies are from the valence-band top, and states are counted down to −12 eV, or −17 for Pb 6s. A shell may have gaps between its marks, so its centre is a mean and needn't be a level. Weight in a distant band can pull a mark far out, and the centre too.", "The shares of the highest filled and the lowest empty state are means over any states that are degenerate with them. Those within 0.3 eV can differ, since a flatter band nearby can outweigh that state.", "The rest of the states lies in shells that aren't named, such as most elements' outer s, or in no orbital, as between the atoms.", "These states are calculated without spin–orbit coupling, which would split Pb 6p.", "The remaining notes are on the crystal's structure and ground state.", "Without spin–orbit coupling, the gap in r²SCAN+rVV10 of a halide of Tl or Pb is typically about 10% too narrow.", "With spin–orbit coupling a gap in r²SCAN+rVV10 is usually too narrow, so it needn't be nearer the real one than the gap without."], "caution": "Some of these results are doubtful; see the notes after them.", "structure": {"cell": {"a": 9.494, "b": 11.341, "c": 7.449, "beta": 107.09}, "sites": [["Pb", "4e", 0.1589, 0.1626, 0.4313], ["C", "4e", 0.1203, 0.7404, 0.9232], ["C", "4e", 0.269, 0.6059, 0.8708], ["N", "4e", 0.0695, 0.636, 0.9521], ["N", "4e", 0.1648, 0.5509, 0.9226], ["N", "4e", 0.2483, 0.7238, 0.8734], ["N", "4e", 0.3373, 0.6919, 0.3236], ["N", "4e", 0.3658, 0.0657, 0.2845], ["N", "4e", 0.3848, 0.5551, 0.8309], ["H", "4e", 0.2729, 0.6189, 0.2811], ["H", "4e", 0.3388, 0.0757, 0.1416], ["H", "4e", 0.4192, 0.6683, 0.4421], ["H", "4e", 0.4633, 0.1073, 0.3429], ["H", "4e", 0.445, 0.6041, 0.7643], ["S", "4e", 0.0421, 0.6249, 0.4325], ["Cl", "4e", 0.3521, 0.123, 0.8298]], "relaxed_in": "r²SCAN+rVV10", "starting_structure": "a measured one from the Crystallography Open Database"}, "values": {"filled_shells": {"Pb 6s": {"electrons_per_atom": 1.9, "centre_eV": -6.28, "lower_mark_eV": -8.6, "upper_mark_eV": -1.1}, "Pb 6p": {"electrons_per_atom": 1.2, "centre_eV": -3.32, "lower_mark_eV": -5.7, "upper_mark_eV": -1.2}, "C 2p": {"electrons_per_atom": 2.0, "centre_eV": -6.44, "lower_mark_eV": -11.0, "upper_mark_eV": -2.1}, "N 2p": {"electrons_per_atom": 3.6, "centre_eV": -5.85, "lower_mark_eV": -10.4, "upper_mark_eV": -1.4}, "H 1s": {"electrons_per_atom": 0.5, "centre_eV": -7.93, "lower_mark_eV": -10.5, "upper_mark_eV": -3.1}, "S 3p": {"electrons_per_atom": 4.3, "centre_eV": -2.08, "lower_mark_eV": -5.7, "upper_mark_eV": -0.2}, "Cl 3p": {"electrons_per_atom": 5.6, "centre_eV": -2.23, "lower_mark_eV": -3.2, "upper_mark_eV": -1.5}}, "shares_within_0.3_eV_of_the_valence_band_top_percent": {"N 2p": 39, "S 3p": 38, "C 2p": 7, "Cl 3p": 5, "Pb 6s": 4, "Pb 6p": 3, "H 1s": 1, "the rest": 2}, "shares_within_0.3_eV_of_the_conduction_band_bottom_percent": {"Pb 6p": 48, "C 2p": 15, "N 2p": 14, "S 3p": 5, "Cl 3p": 4, "H 1s": 3, "the rest": 11}, "shares_of_the_highest_filled_state_percent": {"S 3p": 42, "N 2p": 41, "C 2p": 9, "Pb 6s": 2, "Pb 6p": 2, "H 1s": 1, "Cl 3p": 1, "the rest": 2}, "shares_of_the_lowest_empty_state_percent": {"Pb 6p": 48, "C 2p": 18, "N 2p": 15, "Cl 3p": 5, "S 3p": 4, "H 1s": 1, "the rest": 8}}, "ground_state": {"method": "r²SCAN+rVV10", "program": "our DFT code", "energy_above_hull_meV_per_atom": 268, "magnetic_order": "none"}, "notes_on_the_results": {"notes": ["What a shell has below the lowest energy that is counted, as in the 2s bands of N, O and F, is left out, so its count can be short. That limit may run through a band here, so the marks and centres of C 2p, N 2p and H 1s may depend on it.", "The remaining notes are on the crystal's structure and ground state.", "The ground state's band edges weren't searched for again with spin–orbit coupling, so its gap with that may be too wide."]}, "run_times": {"this_property": ["Our DFT code, r²SCAN+rVV10 single point with density of states (64 atoms, 36 k-points, 240-point k-mesh for the density of states): 2.0 min on 16 vCPUs (AMD EPYC)."]}}